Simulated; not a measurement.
{"step": "BF* → B* + F*", "face": "Mo(110)", "about": "Part of a network of reactions for the thermal atomic layer deposition of Mo on itself. The slab was cut from the crystal at rev-vdW-DF2's lattice (a = 3.149 Å), and is 6.7 Å thick, with its lowest 50% of atoms held. In rev-vdW-DF2's tests of this slab with Cl, CO and an adatom, a finer k-mesh than the energies' moved an energy of adsorption by up to 0.03 eV (1.5%), a wider cell (where the site was the same) by 0.02 eV (0.8%), and more held layers by 0.02 eV (0.9%), where the percentages are of those energies' mean size. ", "method": "Plane-wave PAW DFT in our DFT code. rev-vdW-DF2 made the structures and vibrations, from starts that learned potentials proposed, and r²SCAN+rVV10, optB88-vdW and RPBE are single points on those structures. optB88-vdW is close kin to rev-vdW-DF2, so their agreement shows little, and RPBE has no dispersion, so it binds large fragments too weakly. A star marks what is adsorbed. Each fragment is alone in its cell on a clean face, where a film that grows is crowded and rough. Energies are electronic, with no zero-point energy unless they say so. The slab is Mo64, with its lowest 32 atoms held, in a cell of 1.12 nm² by 22.5 Å, with a dipole correction. Its k-mesh is 2×2 shifted for structures and 3×3 for energies, which are extrapolated from a Gaussian smearing of 0.2 eV. Each energy had a search for lower electronic states. rev-vdW-DF2's also tested for a magnet, and the other methods have spin only where it found one. Wavenumbers are with the slab held still, so by the reduced mass the stretch of a bond to one of its atoms is too low, by up to about half where that atom is much the lighter. Reactants and products are each at their lowest found, and apart, from runs that aren't among those timed here. Atoms count as bonded within 1.22 times the sum of their covalent radii plus 0.1 Å, and hollows of different stacking aren't told apart.", "search": "The learned potential PET-MAD began 18 scans and 40 guesses with the bonds half made, and refined the lowest, which it also tried at 24 other places. Another learned potential climbed from 32 copies of the lowest tops. DFT tried 3 of the lowest paths, and a lower one may exist. Moves between sites and conformers are taken to be faster than the step. One calculator jumped between all these structures, which is the likely cause of any warning on its trajectory's energy.", "known_errors": ["Against 15 barriers of small molecules on Ru, Rh, Ir and NiAl, derived from measurements (three are those of functionals that match molecular beams, one of them RPBE), the mean absolute error was 0.41 eV (46% of the mean size) in rev-vdW-DF2, 0.50 (55%) in r²SCAN+rVV10, 0.35 (39%) in optB88-vdW and 0.16 (18%) in RPBE. On average rev-vdW-DF2 put the 7 from the gas 0.56 eV (77%) too low, the 5 splittings on the surface 0.29 eV (31%) too low and the 3 recombinations 0.28 eV (22%) too high. In rev-vdW-DF2, 29 differences between them of over 0.2 eV (0.87 on average) were 58% off, and 86% had the right sign. So rev-vdW-DF2 missed our pass mark (0.2 eV and 25%, with differences under 50% off and 85% right in sign). RPBE met it. Trends between faces are barely tested. No measured case had a halogen, a precursor or a large ligand, or was on Mo or a silicide.", "A random 162 steps were searched again on PET-MAD alone, about three times as hard and from another seed. In rev-vdW-DF2 its top was over 0.1 eV lower (about 14% of a typical barrier) in 24, and that much higher in 11. Only 10 of the lower ones were converged saddles that lead to the products, and those were at most 0.5 eV lower.", "As a test of the program alone, VASP made r²SCAN+rVV10 single points on the same structures for 1099 steps of smaller fragments without spin. Its barriers differed from our DFT code's by a mean 0.004 eV (0.6% of their mean size), and by at most 0.03."], "outcome": "The top is a saddle that was converged on DFT's forces, with a negative curvature along its mode. DFT relaxations from its two sides gave the structures before and after it. Those could stop at 0.05 eV/Å, so either may be a shelf and no true minimum.", "top_above_the_reactants_eV": {"rev-vdW-DF2": 1.44, "r²SCAN+rVV10": 1.48, "optB88-vdW": 1.44, "RPBE": 1.54, "range": "0.10 eV, 7% of their mean size (0.04 eV without RPBE)"}, "reaction_energy_eV": {"rev-vdW-DF2": 0.37, "r²SCAN+rVV10": 0.2, "optB88-vdW": 0.35, "RPBE": 0.55, "range": "0.35 eV, 95% of their mean size (0.17 eV without RPBE)", "signs": "agree"}, "rates": {"about": "By transition-state theory, at kT/h over the highest in free energy of the top and the two sides, with no tunnelling, diffusion or count of equivalent paths. Where two fragments meet, a constant is per site, and is to be multiplied by both coverages. The adsorbate's atoms vibrate harmonically on a rigid slab, with imaginary modes and those under 50 cm⁻¹ raised to that, which understates the entropy of what is loosely bound.", "°C": [200, 300, 400], "forward": {"rev-vdW-DF2_zero_point_change_to_the_top_eV": -0.03, "rev-vdW-DF2_prefactor_over_the_top_at_300_°C_per_s": "2.3e+12", "log10_rate_constant_per_s": {"rev-vdW-DF2": [-2.7, 0.0, 1.8], "r²SCAN+rVV10": [-3.1, -0.3, 1.6], "optB88-vdW": [-2.6, 0.0, 1.9], "RPBE": [-3.7, -0.9, 1.1], "range": [1.1, 0.9, 0.8], "range_without_RPBE": [0.5, 0.3, 0.3]}}, "backward": {"rev-vdW-DF2_zero_point_change_to_the_top_eV": -0.02, "rev-vdW-DF2_prefactor_over_the_top_at_300_°C_per_s": "6.4e+12", "log10_rate_constant_per_s": {"rev-vdW-DF2": [1.6, 3.5, 4.9], "r²SCAN+rVV10": [-0.7, 1.7, 3.4], "optB88-vdW": [1.3, 3.4, 4.8], "RPBE": [2.5, 4.3, 5.6], "range": [3.2, 2.6, 2.2], "range_without_RPBE": [2.3, 1.8, 1.5]}}}, "in_rev-vdW-DF2": {"apart": {"BF*": "B to 4 Mo", "B*": "B to 4 Mo", "F*": "F to 3 Mo"}, "along_the_path": {"before": {"eV_against_the_top_on_the_structures_mesh": -1.5, "parting_B1–F2_Å": 1.33, "bonded": "B to 4 Mo"}, "top": {"eV_against_the_top_on_the_structures_mesh": 0.0, "parting_B1–F2_Å": 2.02, "bonded": "B to 4 Mo; F to 1 Mo"}, "after": {"eV_against_the_top_on_the_structures_mesh": -1.15, "parting_B1–F2_Å": 3.77, "bonded": "B to 4 Mo; F to 3 Mo"}}, "at_the_top": {"bonds_to_the_slab_Å": {"B1–Mo(s)": [2.11, 2.11, 2.42, 2.43], "F2–Mo(s)": [2.03]}, "bader_charge_e": -1.05, "bader_charges_e": {"B1": -0.39, "F2": -0.66}, "work_function_eV": {"clean": 4.84, "with_it": 5.16}, "d_band_centre_of_the_bonded_atoms_when_clean_eV": -0.21, "largest_move_of_a_slab_atom_Å": 0.22, "wavenumbers_cm-1": "321i 116 217 421 478 535", "structure_Å": "B1 0.00 0.00 1.20; F2 -1.43 1.01 2.20; Mo(s) 1.77 -1.25 0.10; Mo(s) 1.00 1.40 -0.03; Mo(s) -0.98 -1.40 -0.03; Mo(s) -1.80 1.28 0.22"}}, "run_times": ["a search for a fragment's poses with the learned potential PET-MAD (66 atoms): 125 s on 16 vCPUs (Intel Xeon).", "a search for a step's saddles with the learned potential PET-MAD (66 atoms): 414 s on 16 vCPUs (AMD EPYC).", "rev-vdW-DF2 search for a saddle and its ends in our DFT code, with the learned potential PET-MAD choosing the steps, 2 runs (66 atoms): 387 to 484 s each on 16 vCPUs (AMD EPYC).", "rev-vdW-DF2 relaxation of a slab in our DFT code (64 atoms): 29 s on 16 vCPUs (AMD EPYC).", "rev-vdW-DF2 single point on a slab in our DFT code, with a search for lower electronic states, 3 runs (64 to 66 atoms): 19 to 395 s each on 16 vCPUs (AMD EPYC).", "r²SCAN+rVV10 single point on a slab in our DFT code, with a search for lower electronic states, 2 runs (64 to 66 atoms): 123 to 130 s each on 16 vCPUs (AMD EPYC).", "optB88-vdW single point on a slab in our DFT code, with a search for lower electronic states, 2 runs (64 to 66 atoms): 37 to 42 s each on 16 vCPUs (AMD EPYC).", "RPBE single point on a slab in our DFT code, with a search for lower electronic states, 2 runs (64 to 66 atoms): 32 to 60 s each on 16 vCPUs (AMD EPYC, Intel Xeon).", "searches for saddles and their ends with a learned potential, and not DFT (66 atoms): 11 s on one shared H100.", "rev-vdW-DF2 force constants of an adsorbate by finite differences in our DFT code (66 atoms): 150 s on 16 vCPUs (AMD EPYC)."]}